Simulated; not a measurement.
{"material": "amorphous SiO₂/largely crystalline HfO₂ with an oxide layer of 75% Ra and 25% Dy", "family": "dipole layers between amorphous silica and largely crystalline hafnia", "design": {"dopant": "Ra", "codopant": "Dy", "share": 25}, "added_cations_1e14_per_cm2": {"Dy": 1.81, "Ra": 5.44}, "method": "Learned potentials made this structure. NEP89 quenched the two films, and PET-MAD relaxed them, and then, with every mass set to 25 u, melted the middle of the stack at 5000 K, held it at 3200 K for 4.5 ps, cooled it to 1400 K in 9 ps and then to 100 K, and relaxed it. r²SCAN in our DFT code at 500 eV (PAW, Γ point, dipole correction) then relaxed it for up to 12 steps, towards 0.12 eV/Å. Atoms tagged 0 stayed where the potentials put them, and those tagged 2 moved as one body. The undoped stacks' and crystalline oxides' values were calculated beforehand in our DFT code, with the same PAW files. A threshold shift is the vacuum step of a blank, which is the same stack with a layer of HfO₂, less this stack's. The learned potential is poor for open 4f shells, so it melted Y in place of Dy, and only the DFT relaxation tells the two apart. There Dy is trivalent, with its 4f electrons held in the core, so their levels are left out of the gap.", "check_against_measurements": "This method missed its check: for six elements, differences between mean shifts were 0.32 V off, where 0.25 was allowed and predicting no change gives 0.44. That supports a large change's direction, and not its size. The other quantities are unchecked. Measured with Dy alone, in other stacks: about −0.25 V from a 1 nm cap, of which an unknown share reached the interface (Van Elshocht et al., Journal of Vacuum Science and Technology B 27, 209, 2009). No measured shift was compared for Ra.", "limits": "There is no silicon channel, gate metal or fixed charge, and the layer was put at the interface by hand. The potentials have no explicit long-range electrostatics. PET-MAD's energies favour large dipoles more than r²SCAN's do, so it probably exaggerates differences between layers. The slab's free faces can set its gap. The melt's height is fixed by an assumed volume for each oxide, which the added thickness mostly repeats.", "note": "This is one small glass. Its step scatters from glass to glass by 0.6 to 1.2 V, depending on the layer, so only the mean of many is a prediction. A state's shares are as our DFT code divides it among the atoms, and another division would give other shares.", "caution": "Some of these results are doubtful; see the notes after them.", "zero_of_the_shifts": "The blank only adds HfO₂ to HfO₂, which should shift nothing, yet its vacuum step lies 0.26 ± 0.05 V from that of the stack with no layer, for an unknown cause. So the zero of these shifts is unsure by about that much, and those from the blank were mostly more negative than the measured ones.", "threshold_shift_of_all_cells_V": {"mean": -1.025, "standard_error": 0.08, "cells": 124, "mean_from_the_stack_with_no_layer": -0.768}, "r2SCAN": {"vacuum_step_hafnia_less_silica_eV": 0.673, "slab_gap_eV": 3.271, "highest_filled_state_shares": {"Si": 0.0, "O": 0.95, "Hf": 0.05, "Ra": 0.0, "Dy": 0.0}, "lowest_empty_state_shares": {"Si": 0.17, "O": 0.68, "Hf": 0.04, "Ra": 0.09, "Dy": 0.03}, "threshold_shift_V": -2.514, "largest_force_left_eV_per_angstrom": 0.098, "dopants": {"Dy": {"effective_coordination_number": 5.18, "oxygen_bond_angstrom": 2.252, "share_of_its_oxygens_on_Si": 0.64, "share_of_its_oxygens_on_Hf": 0.45}, "Ra": {"effective_coordination_number": 6.26, "oxygen_bond_angstrom": 2.84, "share_of_its_oxygens_on_Si": 0.47, "share_of_its_oxygens_on_Hf": 0.68}}, "Si_O_Si_bridges": 42, "oxygens_on_one_Si": 12, "O_O_bonds": 0}, "structure_from_the_learned_potentials": {"cell_angstrom": [10.5, 10.5, 30.0], "elements": "Si O O O O Si Si O O O Si O Si O O Si Si O Si Si O O O O O O O Si O O Si O O O O O O O Si O Si Si O O Si O Si O O O O Si O O O O Si O O O Si O O Si O O Si O O Si Si Si O O O O Hf O O Hf Hf O O O O O Hf O O O O O Hf O O O Hf O O O O O O Hf O O Hf Hf Hf O O O O O Hf O O Hf Hf Hf O O Hf O O Hf O O O O Hf Hf O O Hf O Hf O Hf Hf O Hf Hf O O O O O Ra Ra O Ra O Dy Dy O Ra Ra O Ra O", "tags": "11111010010010001101010101001101001111001001101010010010000111100101101111211121121112111212112221221111212212122111111222222121212211222212222211111111111111111", "positions_angstrom": [[9.341, 2.867, 12.392], [9.396, 6.722, 11.12], [2.769, 8.369, 10.021], [9.814, 8.015, 13.591], [9.474, 1.836, 13.594], [1.683, 9.349, 5.936], [9.517, 6.145, 9.564], [3.358, 4.165, 8.532], [4.925, 0.256, 5.694], [0.548, 8.708, 11.468], [9.61, 0.079, 6.121], [5.833, 0.377, 8.161], [3.616, 2.783, 11.649], [0.012, 7.313, 8.813], [5.95, 8.423, 5.364], [5.747, 9.278, 8.43], [8.597, 3.144, 9.693], [5.874, 7.824, 14.641], [7.364, 8.308, 6.208], [6.58, 2.92, 11.594], [2.105, 6.207, 7.78], [0.742, 8.043, 19.774], [8.967, 1.576, 5.942], [0.026, 3.994, 12.348], [4.511, 8.769, 7.485], [5.421, 8.692, 9.897], [7.072, 8.589, 7.792], [4.584, 9.181, 5.891], [9.284, 2.247, 10.878], [3.375, 1.738, 12.875], [1.116, 0.447, 8.241], [2.626, 4.034, 12.112], [8.209, 4.13, 6.633], [3.106, 8.949, 5.213], [1.84, 7.678, 15.17], [4.626, 7.526, 11.962], [7.073, 3.508, 10.175], [6.571, 1.372, 12.03], [8.014, 2.541, 6.865], [8.266, 6.064, 8.533], [10.461, 7.427, 12.23], [0.682, 6.831, 7.408], [0.907, 7.991, 6.33], [2.789, 9.994, 11.92], [3.101, 0.18, 13.343], [1.533, 2.036, 8.226], [6.298, 3.103, 16.406], [8.243, 2.182, 8.436], [1.468, 5.222, 10.178], [2.145, 10.183, 7.248], [6.48, 2.259, 6.457], [1.826, 9.414, 10.789], [10.131, 0.107, 7.678], [10.202, 5.732, 6.752], [7.784, 3.524, 12.628], [7.892, 6.78, 6.039], [8.597, 5.654, 6.983], [3.987, 2.076, 7.266], [8.492, 9.428, 5.801], [1.129, 6.289, 12.491], [1.274, 4.835, 11.751], [3.969, 6.244, 9.742], [9.589, 4.466, 9.668], [5.31, 1.259, 6.898], [0.48, 10.253, 5.242], [3.393, 2.225, 10.123], [3.064, 2.584, 8.464], [1.238, 10.5, 9.778], [1.842, 10.484, 14.321], [2.675, 5.5, 9.099], [4.179, 7.682, 10.46], [5.531, 9.354, 15.03], [4.069, 2.071, 19.753], [4.466, 6.742, 17.177], [1.962, 9.298, 22.973], [2.409, 8.464, 17.733], [7.156, 3.895, 19.59], [3.767, 7.732, 20.128], [8.961, 9.298, 22.972], [0.722, 9.542, 18.351], [2.034, 6.669, 20.591], [3.713, 8.972, 24.786], [5.365, 10.273, 18.936], [5.36, 4.862, 19.128], [9.369, 10.229, 19.142], [1.958, 1.326, 22.772], [1.46, 6.664, 17.024], [0.314, 5.467, 20.929], [3.612, 5.384, 21.184], [5.462, 4.047, 22.972], [10.32, 7.995, 16.841], [8.962, 4.05, 22.975], [4.467, 8.357, 18.308], [9.107, 2.782, 19.427], [3.711, 1.279, 24.726], [0.21, 6.532, 24.736], [3.713, 10.411, 23.255], [2.491, 5.232, 16.081], [7.212, 6.53, 24.731], [1.963, 4.05, 22.97], [8.482, 5.241, 18.897], [0.3, 0.473, 21.133], [3.656, 0.062, 21.229], [5.424, 0.868, 20.652], [0.214, 3.72, 24.785], [7.337, 10.339, 21.114], [5.461, 7.826, 24.362], [0.211, 10.413, 23.256], [0.512, 9.05, 15.106], [7.21, 3.72, 24.787], [1.279, 3.0, 19.748], [0.211, 8.974, 24.785], [8.959, 1.326, 22.775], [6.208, 7.549, 19.178], [5.301, 6.316, 20.594], [6.995, 2.257, 20.694], [2.265, 5.709, 18.764], [10.442, 4.377, 19.257], [8.918, 1.121, 20.643], [8.961, 7.826, 24.362], [8.963, 6.578, 22.778], [3.713, 6.53, 24.734], [5.461, 2.575, 24.361], [5.459, 1.325, 22.775], [0.211, 1.28, 24.728], [3.868, 4.795, 17.64], [7.21, 8.972, 24.786], [3.207, 2.982, 17.128], [5.459, 6.573, 22.778], [0.126, 5.062, 17.36], [8.962, 2.575, 24.361], [1.961, 7.827, 24.366], [5.589, 1.818, 15.702], [6.44, 2.666, 17.977], [0.212, 5.165, 23.262], [5.463, 9.297, 22.97], [3.712, 5.164, 23.26], [7.212, 1.279, 24.732], [2.153, 1.433, 20.555], [7.212, 5.162, 23.26], [1.96, 6.578, 22.781], [1.962, 2.575, 24.358], [7.213, 10.413, 23.258], [3.711, 3.721, 24.785], [0.178, 10.495, 16.513], [5.013, 9.578, 16.545], [5.079, 3.502, 11.849], [7.777, 3.166, 15.724], [3.882, 6.187, 14.146], [7.607, 6.325, 16.661], [7.01, 10.072, 14.742], [7.702, 0.227, 17.375], [7.028, 5.294, 21.129], [7.265, 1.65, 14.144], [4.058, 1.165, 17.698], [4.473, 10.028, 13.942], [7.018, 8.67, 12.218], [0.851, 2.796, 15.891], [5.52, 4.513, 16.261], [8.671, 7.729, 20.46], [2.081, 0.455, 18.748]]}, "structure_after_r2SCAN": {"cell_angstrom": [10.5, 10.5, 30.0], "elements": "Si O O O O Si Si O O O Si O Si O O Si Si O Si Si O O O O O O O Si O O Si O O O O O O O Si O Si Si O O Si O Si O O O O Si O O O O Si O O O Si O O Si O O Si O O Si Si Si O O O O Hf O O Hf Hf O O O O O Hf O O O O O Hf O O O Hf O O O O O O Hf O O Hf Hf Hf O O O O O Hf O O Hf Hf Hf O O Hf O O Hf O O O O Hf Hf O O Hf O Hf O Hf Hf O Hf Hf O O O O O Ra Ra O Ra O Dy Dy O Ra Ra O Ra O", "tags": "11111010010010001101010101001101001111001001101010010010000111100101101111211121121112111212112221221111212212122111111222222121212211222212222211111111111111111", "positions_angstrom": [[9.316, 2.848, 12.382], [9.379, 6.715, 11.108], [2.816, 8.374, 9.967], [9.786, 8.05, 13.526], [9.418, 1.82, 13.579], [1.683, 9.349, 5.936], [9.521, 6.138, 9.569], [3.358, 4.165, 8.532], [4.925, 0.256, 5.694], [0.61, 8.636, 11.418], [9.61, 0.079, 6.121], [5.833, 0.377, 8.161], [3.628, 2.776, 11.634], [0.012, 7.313, 8.813], [5.95, 8.423, 5.364], [5.747, 9.278, 8.43], [8.598, 3.15, 9.693], [5.904, 7.853, 14.635], [7.364, 8.308, 6.208], [6.579, 2.943, 11.56], [2.105, 6.207, 7.78], [0.699, 7.99, 19.726], [8.967, 1.576, 5.942], [0.021, 3.951, 12.308], [4.511, 8.769, 7.485], [5.458, 8.679, 9.885], [7.072, 8.589, 7.792], [4.584, 9.181, 5.891], [9.262, 2.23, 10.86], [3.404, 1.719, 12.836], [1.116, 0.447, 8.241], [2.624, 4.019, 12.069], [8.209, 4.13, 6.633], [3.106, 8.949, 5.213], [1.776, 7.656, 15.141], [4.635, 7.483, 11.939], [7.078, 3.546, 10.142], [6.573, 1.395, 11.974], [8.014, 2.541, 6.865], [8.266, 6.064, 8.533], [10.464, 7.408, 12.217], [0.682, 6.831, 7.408], [0.907, 7.991, 6.33], [2.821, 9.993, 11.877], [3.113, 0.164, 13.318], [1.533, 2.036, 8.226], [6.204, 3.101, 16.374], [8.243, 2.182, 8.436], [1.458, 5.24, 10.165], [2.145, 10.183, 7.248], [6.48, 2.259, 6.457], [1.865, 9.387, 10.766], [10.131, 0.107, 7.678], [10.202, 5.732, 6.752], [7.782, 3.56, 12.581], [7.892, 6.78, 6.039], [8.597, 5.654, 6.983], [3.987, 2.076, 7.266], [8.492, 9.428, 5.801], [1.097, 6.245, 12.504], [1.264, 4.812, 11.742], [3.99, 6.242, 9.691], [9.607, 4.454, 9.622], [5.31, 1.259, 6.898], [0.48, 10.253, 5.242], [3.41, 2.208, 10.097], [3.064, 2.584, 8.464], [1.246, 10.474, 9.759], [1.843, 10.48, 14.276], [2.675, 5.5, 9.099], [4.211, 7.668, 10.444], [5.524, 9.365, 15.029], [4.009, 2.039, 19.762], [4.398, 6.737, 17.14], [1.893, 9.263, 22.972], [2.343, 8.455, 17.702], [7.067, 3.853, 19.592], [3.694, 7.696, 20.105], [8.892, 9.263, 22.97], [0.653, 9.534, 18.339], [1.964, 6.63, 20.581], [3.644, 8.937, 24.784], [5.294, 10.251, 18.934], [5.286, 4.854, 19.104], [9.309, 10.187, 19.127], [1.889, 1.291, 22.77], [1.386, 6.639, 17.008], [0.248, 5.437, 20.918], [3.546, 5.354, 21.182], [5.392, 4.012, 22.97], [10.259, 7.994, 16.791], [8.893, 4.015, 22.974], [4.393, 8.339, 18.292], [9.018, 2.734, 19.444], [3.642, 1.244, 24.724], [0.142, 6.496, 24.735], [3.644, 10.376, 23.254], [2.411, 5.204, 16.072], [7.143, 6.495, 24.73], [1.894, 4.015, 22.969], [8.413, 5.182, 18.931], [0.239, 0.437, 21.13], [3.585, 0.028, 21.231], [5.36, 0.814, 20.658], [0.145, 3.685, 24.783], [7.265, 10.292, 21.117], [5.392, 7.791, 24.36], [0.142, 10.378, 23.255], [0.482, 9.049, 15.102], [7.141, 3.685, 24.785], [1.189, 2.962, 19.754], [0.142, 8.939, 24.783], [8.89, 1.291, 22.773], [6.127, 7.52, 19.146], [5.224, 6.287, 20.576], [6.911, 2.206, 20.678], [2.214, 5.692, 18.748], [10.346, 4.348, 19.256], [8.854, 1.061, 20.633], [8.892, 7.791, 24.361], [8.894, 6.542, 22.776], [3.644, 6.495, 24.732], [5.392, 2.54, 24.36], [5.39, 1.29, 22.774], [0.142, 1.245, 24.726], [3.791, 4.777, 17.612], [7.141, 8.936, 24.784], [3.148, 2.961, 17.137], [5.39, 6.538, 22.776], [0.052, 5.055, 17.366], [8.893, 2.54, 24.359], [1.892, 7.792, 24.364], [5.5, 1.828, 15.645], [6.33, 2.669, 17.944], [0.143, 5.13, 23.261], [5.394, 9.262, 22.968], [3.644, 5.129, 23.259], [7.143, 1.244, 24.731], [2.083, 1.408, 20.558], [7.143, 5.127, 23.258], [1.891, 6.542, 22.779], [1.893, 2.54, 24.356], [7.144, 10.378, 23.257], [3.642, 3.686, 24.784], [0.17, 10.498, 16.501], [4.972, 9.583, 16.526], [5.078, 3.519, 11.812], [7.694, 3.156, 15.707], [3.9, 6.189, 14.206], [7.422, 6.34, 16.775], [6.987, 10.116, 14.748], [7.591, 0.261, 17.395], [6.927, 5.24, 21.131], [7.187, 1.671, 14.136], [3.972, 1.142, 17.722], [4.49, 10.02, 13.9], [6.994, 8.727, 12.3], [0.809, 2.801, 15.905], [5.42, 4.501, 16.202], [8.622, 7.676, 20.458], [2.031, 0.428, 18.758]]}, "notes_on_the_results": {"known_limit": "Where our DFT code holds a lanthanide's 4f shell in the core, it uses pslibrary's PAW files with an added f projector. That projector was set by agreement with VASP, so a repeat in VASP isn't wholly independent. "}, "run_times": ["melt and quench of 2 cells with the learned potential PET-MAD, 64 runs (161 atoms): 2,037 to 5,938 s each on 4 vCPUs (AMD EPYC, Intel Xeon).", "r²SCAN relaxation in our DFT code, 127 runs (161 atoms): 320 to 2,757 s each on 16 vCPUs (AMD EPYC, Intel Xeon).", "HSE06 single point in our DFT code, 4 runs (161 atoms): 553 to 1,303 s each on 16 vCPUs (AMD EPYC, Intel Xeon)."]}